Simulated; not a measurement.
{"material": "amorphous Ta₀.₆La₀.₄O₂.₁ on GaN", "family": "amorphous insulators on GaN and silicon carbide", "design": {"channel": "GaN", "host": "Ta", "guest": "La", "share": 0.4, "nitrogen": 0}, "what": "one cell of amorphous Ta₀.₆La₀.₄O₂.₁", "formula": "La12Ta18O63", "method": "Quenched from the melt with the learned potential PET-MAD, which also gave the vibrations, and relaxed with its cell in r²SCAN (our DFT code). The gap with vibrations is from one snapshot, so its difference from the gap at rest is noisy. A gap is at Γ. It passes over one filled level for every 20 anions, and up to as many empty ones that are spread over fewer than ten atoms. The optical permittivity is from r²SCAN in VASP.", "check_against_measurements": {"summary": "Barriers for holes were compared with 18 photoemission values from three groups, mostly of simple oxides on GaN. A change of insulator within one group's values was 0.63 eV off, against 1.03 eV for predicting no change, but among the metal oxides alone it was hardly better than predicting no change. Barriers for electrons failed the same check (1.6 eV off, no better than no change), and oxynitrides, the interface's own dipole and the other properties are unchecked.", "properties": {"barrier for holes": {"bar": "missed, with an error in a change of 0.63 eV, where 0.5 was allowed and predicting no change gives 1.03", "least_change_taken_as_resolved": "0.65 eV"}}, "failed": {"barrier for electrons": "an error in a change of 1.63 eV, against a bar of 0.50 and 1.60 for predicting no change"}}, "known_limit": "Against 12 measured cases on GaN and SiC, ten of this method's conduction edges were within about 0.8 eV, as often high as low. MgO's was about 3 eV too low, and that of an oxide of Al and Ti 1.5 eV too high. So a change in the barrier for electrons between insulators was no better than predicting none.", "caveats": ["By our own rule, a cell is partly crystallised if its cations' strongest Bragg peak is over half a perfect crystal's. Glassy ones have 0.15 to 0.4 of it, and some lie between.", "The hybrid's gaps of these glasses can miss those of real films by about 2 eV either way. Silica's is 9.9 eV against a measured 8.9 (Afanas'ev and Stesmans, 2000), and MgO's barriers on GaN are 2.3 eV for holes and 0.1 for electrons, against a measured 1.2 and 2.8 (Supardan and colleagues, 2019)."], "quench_ps": 13.8, "partly_crystallised": false, "density_g_cm3": 6.964, "optical_permittivity_zz": 4.048, "gap_ev": {"r2scan": 4.32, "hse06": 5.391, "dielectric_dependent_pbe0": 6.132, "dielectric_dependent_pbe0_with_vibrations": 5.934}, "cations": {"La": {"anions_around": 7.833, "median_bond_angstrom": 2.524}, "Ta": {"anions_around": 5.667, "median_bond_angstrom": 1.967}}, "largest_force_left_ev_angstrom": 0.015, "structure_from_learned_potential": {"lattice_angstrom": [[11.384, 0.0, 0.0], [0.0, 11.384, 0.0], [0.0, 0.0, 11.384]], "sites_fractional": [["O", 0.0382, 0.9558, 0.2791], ["La", 0.6144, 0.0653, 0.4356], ["O", 0.6963, 0.4466, 0.7336], ["O", 0.7101, 0.2453, 0.4529], ["O", 0.8485, 0.5198, 0.9387], ["O", 0.2018, 0.5095, 0.0517], ["O", 0.8926, 0.1325, 0.0779], ["O", 0.1651, 0.2508, 0.6233], ["La", 0.78, 0.7403, 0.9125], ["Ta", 0.3286, 0.7626, 0.7493], ["Ta", 0.6859, 0.382, 0.3568], ["Ta", 0.5978, 0.5725, 0.0825], ["O", 0.093, 0.9937, 0.5133], ["O", 0.016, 0.9926, 0.9169], ["O", 0.0623, 0.6175, 0.2428], ["Ta", 0.8998, 0.1277, 0.9061], ["Ta", 0.0628, 0.8657, 0.8174], ["La", 0.1851, 0.4619, 0.2649], ["O", 0.6699, 0.4182, 0.0672], ["O", 0.8218, 0.3819, 0.2745], ["O", 0.5257, 0.0982, 0.0276], ["O", 0.7874, 0.6758, 0.6113], ["O", 0.675, 0.8597, 0.4798], ["La", 0.4773, 0.2973, 0.087], ["O", 0.4096, 0.3934, 0.6672], ["Ta", 0.0781, 0.1199, 0.6372], ["Ta", 0.064, 0.7911, 0.2359], ["La", 0.251, 0.057, 0.9423], ["O", 0.9097, 0.8592, 0.4667], ["O", 0.2654, 0.3896, 0.4459], ["O", 0.32, 0.6121, 0.2904], ["O", 0.8019, 0.2753, 0.8796], ["La", 0.5456, 0.5623, 0.6175], ["La", 0.3141, 0.6939, 0.0565], ["O", 0.1609, 0.8108, 0.1137], ["Ta", 0.7803, 0.8656, 0.6054], ["O", 0.5989, 0.203, 0.683], ["O", 0.1441, 0.4394, 0.8179], ["Ta", 0.7239, 0.4239, 0.8946], ["O", 0.5569, 0.2876, 0.2869], ["O", 0.9505, 0.876, 0.6832], ["O", 0.9414, 0.1488, 0.527], ["O", 0.8029, 0.0235, 0.3418], ["O", 0.0041, 0.1864, 0.3045], ["Ta", 0.0658, 0.816, 0.5332], ["O", 0.0571, 0.2323, 0.9527], ["O", 0.6215, 0.8699, 0.9859], ["O", 0.5852, 0.9528, 0.2484], ["O", 0.4301, 0.1706, 0.4636], ["O", 0.7361, 0.024, 0.6212], ["Ta", 0.1588, 0.3751, 0.9637], ["O", 0.1676, 0.1114, 0.1207], ["Ta", 0.4755, 0.2734, 0.7582], ["La", 0.5915, 0.0014, 0.7945], ["O", 0.734, 0.672, 0.1081], ["O", 0.4363, 0.8763, 0.7174], ["O", 0.0534, 0.3611, 0.1295], ["O", 0.2951, 0.2872, 0.9668], ["O", 0.694, 0.8283, 0.7438], ["O", 0.4927, 0.4565, 0.4248], ["O", 0.2209, 0.8375, 0.8777], ["La", 0.7436, 0.8043, 0.2921], ["Ta", 0.0329, 0.1935, 0.1409], ["O", 0.1437, 0.7858, 0.3955], ["O", 0.1641, 0.799, 0.672], ["La", 0.1836, 0.4606, 0.6229], ["La", 0.8912, 0.5413, 0.1613], ["Ta", 0.9554, 0.0476, 0.3891], ["O", 0.5167, 0.7077, 0.1819], ["Ta", 0.872, 0.5731, 0.516], ["O", 0.445, 0.5069, 0.1019], ["O", 0.9118, 0.7824, 0.176], ["O", 0.3936, 0.6809, 0.8726], ["Ta", 0.4022, 0.31, 0.39], ["O", 0.9832, 0.7475, 0.8887], ["O", 0.331, 0.3007, 0.2421], ["Ta", 0.48, 0.6069, 0.3192], ["O", 0.0238, 0.6502, 0.5487], ["O", 0.5487, 0.3392, 0.8898], ["O", 0.6292, 0.5284, 0.2622], ["O", 0.1552, 0.0267, 0.7489], ["O", 0.6228, 0.5858, 0.918], ["La", 0.8062, 0.2803, 0.6306], ["O", 0.3757, 0.909, 0.0618], ["O", 0.5233, 0.6889, 0.4467], ["Ta", 0.5292, 0.9499, 0.0927], ["O", 0.4001, 0.1371, 0.8057], ["O", 0.7804, 0.0269, 0.8782], ["O", 0.9556, 0.1643, 0.7469], ["O", 0.3439, 0.636, 0.6417], ["O", 0.8494, 0.6225, 0.3613], ["O", 0.9462, 0.4326, 0.5706], ["O", 0.7201, 0.4731, 0.498]]}, "structure_after_r2scan": {"lattice_angstrom": [[11.563, 0.065, -0.096], [0.065, 10.622, 0.313], [-0.096, 0.313, 11.526]], "sites_fractional": [["O", 0.0422, 0.0055, 0.2496], ["La", 0.6037, 0.0607, 0.43], ["O", 0.6844, 0.4645, 0.7409], ["O", 0.6763, 0.2507, 0.4838], ["O", 0.8387, 0.5283, 0.9473], ["O", 0.2454, 0.4408, 0.0756], ["O", 0.9049, 0.1219, 0.0762], ["O", 0.1586, 0.2546, 0.6336], ["La", 0.8207, 0.7833, 0.9426], ["Ta", 0.3241, 0.736, 0.7455], ["Ta", 0.6683, 0.384, 0.3651], ["Ta", 0.604, 0.5975, 0.0862], ["O", 0.1033, 0.0139, 0.5028], ["O", 0.9853, 0.9531, 0.9023], ["O", 0.0819, 0.636, 0.1785], ["Ta", 0.896, 0.1246, 0.9092], ["Ta", 0.0671, 0.8519, 0.7988], ["La", 0.168, 0.4455, 0.275], ["O", 0.6736, 0.4332, 0.0812], ["O", 0.7999, 0.3588, 0.2874], ["O", 0.4663, 0.092, 0.0587], ["O", 0.8288, 0.6816, 0.5995], ["O", 0.6946, 0.8505, 0.4779], ["La", 0.4396, 0.3101, 0.104], ["O", 0.421, 0.3785, 0.6741], ["Ta", 0.0681, 0.1202, 0.6388], ["Ta", 0.0665, 0.8142, 0.2043], ["La", 0.2687, 0.0346, 0.9507], ["O", 0.927, 0.8799, 0.4424], ["O", 0.2557, 0.3995, 0.4625], ["O", 0.3139, 0.6085, 0.2785], ["O", 0.801, 0.2819, 0.8871], ["La", 0.5344, 0.5735, 0.6167], ["La", 0.2783, 0.668, 0.0442], ["O", 0.1617, 0.8662, 0.0903], ["Ta", 0.7959, 0.8672, 0.6077], ["O", 0.5998, 0.2018, 0.739], ["O", 0.1287, 0.4515, 0.8428], ["Ta", 0.7099, 0.4375, 0.9013], ["O", 0.5422, 0.2844, 0.3019], ["O", 0.9647, 0.8913, 0.6575], ["O", 0.9313, 0.1601, 0.525], ["O", 0.8063, 0.0582, 0.337], ["O", 0.0215, 0.2261, 0.3018], ["Ta", 0.0774, 0.8221, 0.5085], ["O", 0.0701, 0.1926, 0.9488], ["O", 0.6248, 0.8832, 0.9964], ["O", 0.5952, 0.9628, 0.249], ["O", 0.4245, 0.1584, 0.4878], ["O", 0.7265, 0.0295, 0.6194], ["Ta", 0.1657, 0.344, 0.9642], ["O", 0.2082, 0.1566, 0.1148], ["Ta", 0.4616, 0.2649, 0.7955], ["La", 0.5909, 0.9797, 0.7881], ["O", 0.75, 0.6785, 0.1217], ["O", 0.4631, 0.8109, 0.7148], ["O", 0.0435, 0.3528, 0.1064], ["O", 0.3113, 0.276, 0.9148], ["O", 0.7283, 0.8144, 0.7479], ["O", 0.4898, 0.4653, 0.4353], ["O", 0.2225, 0.8179, 0.8665], ["La", 0.7603, 0.8167, 0.2866], ["Ta", 0.0505, 0.1657, 0.1459], ["O", 0.1412, 0.8058, 0.3635], ["O", 0.17, 0.7967, 0.6549], ["La", 0.1631, 0.4704, 0.6347], ["La", 0.8818, 0.5003, 0.1518], ["Ta", 0.9551, 0.0763, 0.3863], ["O", 0.5322, 0.7418, 0.1926], ["Ta", 0.8809, 0.5636, 0.5024], ["O", 0.4523, 0.5369, 0.1116], ["O", 0.9155, 0.8316, 0.1482], ["O", 0.3582, 0.6213, 0.8659], ["Ta", 0.393, 0.3136, 0.4192], ["O", 0.9949, 0.7116, 0.8559], ["O", 0.321, 0.3015, 0.2748], ["Ta", 0.4698, 0.6248, 0.3168], ["O", 0.0432, 0.6443, 0.5236], ["O", 0.5439, 0.3467, 0.9158], ["O", 0.6219, 0.5442, 0.2756], ["O", 0.1486, 0.0252, 0.756], ["O", 0.6207, 0.6119, 0.9257], ["La", 0.7828, 0.2758, 0.6495], ["O", 0.3828, 0.8608, 0.0446], ["O", 0.4899, 0.7139, 0.4432], ["Ta", 0.5199, 0.9291, 0.1045], ["O", 0.411, 0.0922, 0.8092], ["O", 0.7731, 0.0224, 0.8854], ["O", 0.9458, 0.1623, 0.7472], ["O", 0.327, 0.6155, 0.6327], ["O", 0.883, 0.6132, 0.3418], ["O", 0.9503, 0.4216, 0.5778], ["O", 0.7247, 0.4877, 0.4955]]}, "run_times": ["r²SCAN and HSE06 on the channel's crystal in our DFT code (4 atoms): 11 s on 16 vCPUs (Intel Xeon).", "melt, quench and vibrations of the glass with PET-MAD, 6 runs (93 atoms): 1,301 to 1,402 s each on 4 vCPUs (AMD EPYC).", "r²SCAN relaxation of the glass in our DFT code, 6 runs (93 atoms): 274 to 782 s each on 16 vCPUs (AMD EPYC, Intel Xeon).", "levels of the glass in our DFT code, once with HSE06 and twice with dielectric-dependent PBE0, 6 runs (93 atoms): 253 to 1,895 s each on 16 vCPUs (AMD EPYC, Intel Xeon).", "melt and quench of the insulator on the channel with PET-MAD, 10 runs (276 atoms): 1,216 to 1,823 s each on 16 vCPUs (AMD EPYC).", "r²SCAN relaxation of the stack in our DFT code, 10 runs (366 atoms): 496 to 936 s each on 16 vCPUs (Intel Xeon)."]}